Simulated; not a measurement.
{"formula": "YCu9Ga2", "space_group": "I4_1/amd", "property": "plasma frequency and Fermi velocity", "method": {"name": "r²SCAN", "program": "The DFT code and BoltzTraP2 26.3.1", "known_error": "In our tests on 28 metals, its plasma frequencies missed the measured ones by 13% in the median and were mostly too high, most of all in the magnets Fe and FeSn, at 1.7 and 2.6 times the measured."}, "notes": ["BoltzTraP2 interpolated the bands from 3272 irreducible k-points. The sums over the Fermi surface are at 300 K, without spin–orbit coupling. The plasma frequency is Drude's, unscreened. All electrons are taken to have one mean free path λ, which isn't calculated. Correlations that make electrons heavier are left out."], "values": {"plasma_frequency_eV": 4.33, "rms_fermi_velocity_1e5_m_per_s": 4.57, "resistivity_times_mean_free_path_1e-16_ohm_m2": 13.2, "lowest_plasma_frequency_eV": 4.29, "highest_plasma_frequency_eV": 4.35, "resistivity_times_mean_free_path_along_best_axis_1e-16_ohm_m2": 12.9, "resistivity_times_mean_free_path_along_worst_axis_1e-16_ohm_m2": 13.9}, "structure": {"origin_choice": 2, "cell": {"a": 9.985, "c": 6.544}, "sites": [["Y", "4a", 0, 0.75, 0.125], ["Cu", "4b", 0, 0.25, 0.375], ["Cu", "32i", 0.1223, 0.0415, 0.1802], ["Ga", "8d", 0, 0, 0.5]], "relaxed_in": "r²SCAN", "starting_structure": "a calculated one from the Alexandria database"}, "ground_state": {"method": "r²SCAN", "program": "dft", "energy_above_hull_meV_per_atom": 35, "magnetic_order": "none"}, "notes_on_the_results": {"notes": ["The plasma frequency is 4.35 eV in the ab plane and 4.29 along c, with a root mean square of 4.33. On their own k-mesh, these sums have 0.47 states per eV and atom at the Fermi level.", "The resistivity times λ is 12.9 × 10⁻¹⁶ Ω m² in the ab plane and 13.9 along c, with a harmonic mean of 13.2."]}, "run_times": {"this_property": ["r²SCAN single point with band energies, 21 runs (24 atoms, 160 k-points): from 30 s (bands at 71 k-points) to 2.7 min (bands at 409 k-points) on 16 vCPUs (Intel Xeon), summing to 37 min.", "BoltzTraP2, band interpolation and Boltzmann transport, 5 runs (24 atoms): from 4 s (10 bands, 36 irreducible k-points) to 16 s (11 bands, 1,188 irreducible k-points) on 4 vCPUs (Intel Xeon), summing to 39 s.", "BoltzTraP2, band interpolation and Boltzmann transport (24 atoms, 11 bands, 3,272 irreducible k-points): 71 s on 32 vCPUs (AMD EPYC).", "Together these used 11 vCPU-hours."]}}